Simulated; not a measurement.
{"step": "MoCl5* → MoCl4* + Cl*", "covered_by": "NH*, 12 in the cell, or 10.8 a nm²", "face": "Mo(321)", "about": "Part of a network of reactions for the thermal atomic layer deposition of Mo on itself. The slab was cut from the crystal at rev-vdW-DF2's lattice (a = 3.149 Å), and is 8.2 Å thick, with its lowest 45% of atoms held. It has narrow (110) terraces, between close-packed steps. In rev-vdW-DF2's tests of this slab with Cl, CO and an adatom, a finer k-mesh than the energies' moved an energy of adsorption by up to 0.02 eV (0.9%), a wider cell (where the site was the same) by 0.010 eV (0.5%), and more held layers by 0.007 eV (0.4%), where the percentages are of those energies' mean size.", "method": "Plane-wave PAW DFT in our DFT code. rev-vdW-DF2 made the structures and vibrations, from starts that learned potentials proposed, and r²SCAN+rVV10, optB88-vdW and RPBE are single points on those structures. optB88-vdW is close kin to rev-vdW-DF2, so their agreement shows little. RPBE has no dispersion, so it binds large fragments too weakly, to the slab and to each other. A star marks what is adsorbed. Energies are electronic, with no zero-point energy unless they say so. PET-MAD ran with D3 dispersion. The slab is Mo66, with its lowest 30 atoms held, in a cell of 1.11 nm² by 25 Å, with a dipole correction. Its k-mesh is 2×2 shifted for structures and 3×3 for energies, which are extrapolated from a Gaussian smearing of 0.2 eV. Each energy had a search for lower electronic states. rev-vdW-DF2's also tested for a magnet, and the other methods have spin only where it found one. In a bond or a structure the slab's atoms are marked (s) and the layer's (l), and z is from the slab's highest atom under the layer alone. Atoms count as bonded within 1.22 times the sum of their covalent radii plus 0.1 Å, and hollows of different stacking aren't told apart. Wavenumbers are with the slab held still, so by the reduced mass the stretch of a bond to one of its atoms is too low, by up to about half where that atom is much the lighter. The layer is held still too, so the stretch of a heavy atom's bond to one of its light atoms can be several times too low. The layer's copies are spectators, and whatever the equation names is added to them. Every structure has that same count, which stay whole on the slab but are arranged anew, and its energy is taken against the layer alone, as its own search arranged it, which needn't be the lowest way. What is added can squeeze the spectators into the rest of a small cell, which can cost more than on a wide face at this coverage. Only a metal atom that is added, bare or in a complex, may bond to spectators, and not if one of its ligands is their like. Any other bond to one counts as another species, and so as another step. Whether such a layer would form, or last at a process's temperature, isn't tested here. Each reactant and product is at its lowest found, in a cell of its own with the whole layer. But MoCl5* was sought by landing the free molecule, so a lower form may lie behind a barrier. A path may pass through such a form, and the values still count from the given one.", "the_layer_alone_in_rev-vdW-DF2": {"copies_by_their_bonds": {"N to 3 Mo": 12}}, "search": "The learned potential PET-MAD began 18 scans and 40 guesses with the bonds half made, tried tops in 64 further arrangements of the spectators, and refined the lowest. A further search put DFT's top on the clean face among the spectators. DFT tried only the lowest few paths, and a lower one may exist. Moves between sites, of the spectators too, are taken to be faster than the step.", "known_errors": ["Against 15 barriers of small molecules on Ru, Rh, Ir and NiAl, derived from measurements (three are those of functionals that match molecular beams, one of them RPBE), the mean absolute error was 0.41 eV (46% of the mean size) in rev-vdW-DF2, 0.50 (55%) in r²SCAN+rVV10, 0.35 (39%) in optB88-vdW and 0.16 (18%) in RPBE. On average rev-vdW-DF2 put the 7 from the gas 0.56 eV (77%) too low, the 5 splittings on the surface 0.29 eV (31%) too low and the 3 recombinations 0.28 eV (22%) too high. In rev-vdW-DF2, 29 differences between them of over 0.2 eV (0.87 on average) were 58% off, and 86% had the right sign. So rev-vdW-DF2 missed our pass mark (0.2 eV and 25%, with differences under 50% off and 85% right in sign). RPBE met it. Trends between faces are barely tested. No measured case had a halogen, a precursor or a large ligand, or was on Mo or a silicide.", "In all 26 whole reactions that were checked against tabulated enthalpies (of metal halides, carbonyls and RuO₄), all four methods put the way from the gaseous precursor to the film too far uphill, by a mean 1.6 to 1.9 eV a molecule (47% to 57% of the mean size). Their spread doesn't show this error, and how it's shared among the steps is unknown.", "That check is of clean faces. Among spectators only two values were checked, water's binding among O on Ru and CO's barrier to burning among O on Rh (with 0.44 of a layer, against the measured 0.5), and the mean absolute error was 0.18 eV (20% of the mean size) in rev-vdW-DF2, 0.33 (37%) in r²SCAN+rVV10, 0.18 (21%) in optB88-vdW and 0.27 (30%) in RPBE. These are too few for a pass.", "A lower arrangement may exist. A fragment that is no step's reactant has seldom had such a start.", "Of 161 random states and tops on covered faces, a search twice as long from another seed found one lower by over 0.1 eV for 29 (18%), by 1.12 eV at most, and only a higher one for 25. It found one for 1 of the 2 that had none.", "In 14 random cases with no spin in the narrower cells, VASP's r²SCAN+rVV10 gave the saddles' heights over their two ends within 0.008 eV of this program's on average (1.0% of their mean size), and 0.04 eV at worst."], "outcome": "The top is a saddle that was converged on DFT's forces, with a negative curvature along its mode. DFT relaxations from its two sides gave the structures before and after it. Those could stop at 0.05 eV/Å, so either may be a shelf and no true minimum.", "top_above_the_reactants_eV": {"covered": {"rev-vdW-DF2": 0.19, "r²SCAN+rVV10": 0.17, "optB88-vdW": 0.23, "RPBE": 0.34, "range": "0.17 eV, 73% of their mean size (0.06 eV without RPBE)"}, "clean": {"rev-vdW-DF2": 0.0, "r²SCAN+rVV10": -0.01, "optB88-vdW": 0.0, "RPBE": 0.0}}, "top_above_the_free_molecule_eV": {"covered": {"rev-vdW-DF2": -3.57, "r²SCAN+rVV10": -4.11, "optB88-vdW": -3.38, "RPBE": -0.95, "range": "3.16 eV, 105% of their mean size (0.73 eV without RPBE)", "signs": "agree"}, "clean": {"rev-vdW-DF2": -7.03, "r²SCAN+rVV10": -7.65, "optB88-vdW": -6.9, "RPBE": -4.84}}, "rise_of_the_top_from_the_clean_face_eV": {"rev-vdW-DF2": 3.45, "r²SCAN+rVV10": 3.54, "optB88-vdW": 3.52, "RPBE": 3.89, "range": "0.44 eV, 12% of their mean size (0.09 eV without RPBE)", "signs": "agree"}, "entrance": "PET-MAD pressed the molecule through the layer onto the slab and lifted it off in several ways, and DFT relaxed only the highest point of the lowest one or two, with the height of its centre held and springs that keep its bonds from stretching far, which can raise it. A point whose layer then moved by over 0.8 Å is passed over, so the easiest way in may be lower. It lay 3.9 Å from the slab, and at -2.25 eV against the free molecule in rev-vdW-DF2. So no clear barrier over the gas was seen, but the potential may hide one further in. In rev-vdW-DF2 it takes 0.6 eV/Å to hold it there, so it's on a steep slope, and the top lies elsewhere.", "rates": {"about": "By transition-state theory, at kT/h over the highest in free energy of the top and the two sides, with no tunnelling, diffusion or count of equivalent paths. Where two fragments meet, a constant is per site, and is to be multiplied by both coverages. The adsorbate's atoms vibrate harmonically on a rigid slab, with imaginary modes and those under 50 cm⁻¹ raised to that, which understates the entropy of what is loosely bound. They leave out the layer's own vibrations and the entropy of its arrangements. The products apart have no energy here, so no rise to them is counted.", "°C": [200, 300, 400], "forward": {"rev-vdW-DF2_zero_point_change_to_the_top_eV": -0.01, "rev-vdW-DF2_prefactor_over_the_top_at_300_°C_per_s": "3.2e+12", "log10_rate_constant_per_s": {"rev-vdW-DF2": [10.5, 10.9, 11.1], "r²SCAN+rVV10": [10.7, 11.0, 11.3], "optB88-vdW": [10.1, 10.5, 10.8], "RPBE": [9.0, 9.6, 10.0], "range": [1.7, 1.4, 1.3], "range_without_RPBE": [0.6, 0.5, 0.5]}}, "from_the_gas": {"about": "Of an ideal gas that is trapped at every collision, and then either leaves or takes this step, on 15 sites a nm². It assumes a free way to where the path begins, which may be a ready hole in the layer, so the real chance may be orders of magnitude lower.", "collisions_per_site_and_s_at_10_Pa": [4900.0, 4400.0, 4100.0], "log10_chance_per_collision_if_the_way_in_is_free": {"rev-vdW-DF2": [0.0, 0.0, 0.0], "r²SCAN+rVV10": [0.0, 0.0, 0.0], "optB88-vdW": [0.0, 0.0, 0.0], "RPBE": [0.0, -0.1, -0.4], "range": [0.0, 0.1, 0.4], "range_without_RPBE": [0.0, 0.0, 0.0]}}}, "in_rev-vdW-DF2": {"apart": {"MoCl5*": "Mo to 4 Mo; Cl to 1 Mo (×2); Cl to 2 Mo (×2)"}, "along_the_path": {"before": {"eV_against_the_top_on_the_structures_mesh": -0.07, "parting_Mo1–Cl6_Å": 2.58, "bonded": "Mo to 4 Mo; Cl to 1 Mo (×2); Cl to 3 Mo; Cl to 2 Mo"}, "top": {"eV_against_the_top_on_the_structures_mesh": 0.0, "parting_Mo1–Cl6_Å": 3.04, "bonded": "Mo to 4 Mo; Cl to 1 Mo; Cl to 3 Mo; Cl to 2 Mo (×2)"}, "after": {"eV_against_the_top_on_the_structures_mesh": -0.05, "parting_Mo1–Cl6_Å": 3.49, "bonded": "Mo to 4 Mo; Cl to 1 Mo; Cl to 3 Mo; Cl to 2 Mo (×2)"}}, "at_the_top": {"bonds_to_the_slab_Å": {"Mo1–Mo(s)": [2.52, 2.8, 2.81, 3.16], "Cl2–Mo(s)": [2.57], "Cl4–Mo(s)": [2.66, 2.94, 2.97], "Cl5–Mo(s)": [2.46, 2.6], "Cl6–Mo(s)": [2.44, 2.6]}, "own_bonds_Å": {"Mo1–Cl2": 2.42, "Mo1–Cl3": 2.38, "Mo1–Cl4": 2.38, "Mo1–Cl5": 2.52}, "bader_charge_e": -1.77, "bader_charges_e": {"Mo1": 1.01, "Cl2": -0.56, "Cl3": -0.58, "Cl4": -0.56, "Cl5": -0.53, "Cl6": -0.54}, "work_function_eV": {"the_layer_alone": 2.74, "with_it": 4.57}, "wavenumbers_cm-1": "27 66 85 106 116 135 156 174 178 181 196 200 241 244 294 298 315 333", "to_the_nearest_spectators_Å": ["Cl4–H(l) 2.36", "Cl4–H(l) 2.62", "Cl5–H(l) 2.68"], "structure_Å": "Mo1 0.00 0.00 1.63; Cl2 -0.59 -2.34 1.45; Cl3 0.09 -0.39 3.98; Cl4 -2.21 0.88 1.53; Cl5 0.98 2.26 2.11; Cl6 3.01 0.13 2.05; Mo(s) 0.73 -1.53 -0.60; Mo(s) -1.30 0.13 -0.85; Mo(s) 1.67 0.93 -0.02; Mo(s) -0.39 2.75 0.12; Mo(s) -3.22 2.03 -0.98; Mo(s) 3.69 -1.05 0.03; H(l) -2.93 -1.21 0.70; H(l) -4.71 0.83 0.73; H(l) 3.26 2.74 0.76"}}, "notes": ["On the clean face, the saddle's mode hardly changes the reacting Mo–Cl distance, so it's mainly another motion, such as a turn, a slide or an approach to the slab."], "doubts": ["Some of these results are doubtful; see the notes after them."], "notes_on_the_results": {"doubts": ["In rev-vdW-DF2 2 of 6 starts of MoCl5* on the clean face didn't stay as they were. The lowest of those became MoCl* + 4 Cl*, 2.03 eV below the given state, which may be short-lived.", "On PET-MAD 99 of 112 starts of MoCl5* on the clean face broke up, so it may split as it lands. Its state is only the lowest that stayed whole.", "On a rigid slab the saddle has no imaginary mode, so its lowest one is left out of the rates."]}, "run_times": ["a search for a fragment's layers with the learned potential PET-MAD (114 atoms): 2,376 s on 16 vCPUs (AMD EPYC).", "anneals by molecular dynamics, and relaxations with a learned potential, and not DFT (90 atoms): 129 s on one shared H100.", "relaxations with a learned potential, and not DFT (90 atoms): 1 s on one shared H100.", "rev-vdW-DF2 relaxation of a slab in our DFT code, 3 runs (90 atoms): 110 to 111 s each on 16 vCPUs (AMD EPYC).", "rev-vdW-DF2 single point on a slab in our DFT code, with a search for lower electronic states, 3 runs (90 to 96 atoms): 76 to 439 s each on 16 vCPUs (AMD EPYC, Intel Xeon).", "a search for a fragment's poses with the learned potential PET-MAD (72 atoms): 1,555 s on 16 vCPUs (AMD EPYC).", "a search for a step's saddles with the learned potential PET-MAD, 3 runs (72 to 96 atoms): 699 to 1,718 s each on 16 vCPUs (AMD EPYC, Intel Xeon).", "a search for a fragment's poses among spectators with the learned potential PET-MAD (96 atoms): 921 s on 16 vCPUs (Intel Xeon).", "rev-vdW-DF2 search for a saddle and its ends in our DFT code, with the learned potential PET-MAD choosing the steps, 2 runs (96 atoms): 1,052 to 1,396 s each on 16 vCPUs (Intel Xeon).", "r²SCAN+rVV10 single point on a slab in our DFT code, with a search for lower electronic states, 2 runs (90 to 96 atoms): 162 to 197 s each on 16 vCPUs (AMD EPYC).", "optB88-vdW single point on a slab in our DFT code, with a search for lower electronic states, 2 runs (90 to 96 atoms): 70 to 133 s each on 16 vCPUs (AMD EPYC, Intel Xeon).", "RPBE single point on a slab in our DFT code, with a search for lower electronic states, 2 runs (90 to 96 atoms): 50 to 103 s each on 16 vCPUs (AMD EPYC, Intel Xeon).", "rev-vdW-DF2 force constants of an adsorbate by finite differences in our DFT code (96 atoms): 511 s on 16 vCPUs (AMD EPYC)."]}